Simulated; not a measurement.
{"material": "amorphous SiO₂/largely crystalline HfO₂ with an oxide layer of 50% Mo and 50% Pr", "family": "dipole layers between amorphous silica and largely crystalline hafnia", "design": {"dopant": "Pr", "codopant": "Mo", "share": 50}, "added_cations_1e14_per_cm2": {"Mo": 3.63, "Pr": 3.63}, "method": "Learned potentials made this structure. NEP89 quenched the two films, and PET-MAD relaxed them, and then, with every mass set to 25 u, melted the middle of the stack at 5000 K, held it at 3200 K for 4.5 ps, cooled it to 1400 K in 9 ps and then to 100 K, and relaxed it. r²SCAN in our DFT code at 500 eV (PAW, Γ point, dipole correction) then relaxed it for up to 12 steps, towards 0.12 eV/Å. Atoms tagged 0 stayed where the potentials put them, and those tagged 2 moved as one body. The undoped stacks' and crystalline oxides' values were calculated beforehand in our DFT code, with the same PAW files. A threshold shift is the vacuum step of a blank, which is the same stack with a layer of HfO₂, less this stack's. The learned potential is poor for open 4f shells, so it melted La in place of Pr, and only the DFT relaxation tells the two apart. There Pr is trivalent, with its 4f electrons held in the core, so their levels are left out of the gap.", "check_against_measurements": "This method missed its check: for six elements, differences between mean shifts were 0.32 V off, where 0.25 was allowed and predicting no change gives 0.44. That supports a large change's direction, and not its size. The other quantities are unchecked. No measured shift was compared for Mo. No measured shift was compared for Pr.", "limits": "There is no silicon channel, gate metal or fixed charge, and the layer was put at the interface by hand. The potentials have no explicit long-range electrostatics. PET-MAD's energies favour large dipoles more than r²SCAN's do, so it probably exaggerates differences between layers. The slab's free faces can set its gap. The melt's height is fixed by an assumed volume for each oxide, which the added thickness mostly repeats.", "note": "This is one small glass. Its step scatters from glass to glass by 0.6 to 1.2 V, depending on the layer, so only the mean of many is a prediction. A state's shares are as our DFT code divides it among the atoms, and another division would give other shares.", "caution": "Some of these results are doubtful; see the notes after them.", "zero_of_the_shifts": "The blank only adds HfO₂ to HfO₂, which should shift nothing, yet its vacuum step lies 0.26 ± 0.05 V from that of the stack with no layer, for an unknown cause. So the zero of these shifts is unsure by about that much, and those from the blank were mostly more negative than the measured ones.", "threshold_shift_of_all_cells_V": {"mean": -0.447, "standard_error": 0.077, "cells": 127, "mean_from_the_stack_with_no_layer": -0.185}, "r2SCAN": {"vacuum_step_hafnia_less_silica_eV": -0.652, "slab_gap_eV": 1.998, "highest_filled_state_shares": {"O": 0.95, "Si": 0.0, "Hf": 0.01, "Mo": 0.01, "Pr": 0.03}, "lowest_empty_state_shares": {"O": 0.38, "Si": 0.02, "Hf": 0.0, "Mo": 0.59, "Pr": 0.01}, "threshold_shift_V": -0.849, "largest_force_left_eV_per_angstrom": 0.657, "dopants": {"Mo": {"effective_coordination_number": 3.97, "oxygen_bond_angstrom": 1.787, "share_of_its_oxygens_on_Si": 0.12, "share_of_its_oxygens_on_Hf": 0.25}, "Pr": {"effective_coordination_number": 5.26, "oxygen_bond_angstrom": 2.405, "share_of_its_oxygens_on_Si": 0.15, "share_of_its_oxygens_on_Hf": 0.5}}, "Si_O_Si_bridges": 46, "oxygens_on_one_Si": 4, "O_O_bonds": 0}, "structure_from_the_learned_potentials": {"cell_angstrom": [10.5, 10.5, 30.0], "elements": "O Si O O O O Si O O O Si O O O Si O O Si O Si O Si O O O Si O Si Si O Si Si O O O O Si O O O O O Si O O O O O Si Si Si Si O O O O O O O O Si O O Si Si Si O O Si O Si O O Hf O Hf Hf Hf Hf O Hf O Hf Hf O O Hf O Hf O Hf O Hf O O Hf O O O Hf O Hf O O O O O O O O O O Hf O O O O O O O O O O O Hf Hf Hf O Hf O O Hf O O O O Hf O Hf O Hf O O O O O O Mo O O O Pr O O O O O Mo O O O O O Mo Mo Pr Pr O Pr O", "tags": "01010000100110100100010101110100001000111101111011010101101111101001001111221122122112121211222211111221222112212122211112221221111212111222212111111111111111111111111111", "positions_angstrom": [[2.121, 7.28, 5.165], [6.428, 9.368, 9.69], [10.264, 1.556, 7.9], [4.839, 3.101, 13.343], [2.691, 8.242, 7.655], [8.355, 8.876, 6.72], [4.831, 10.38, 6.049], [0.05, 10.174, 5.939], [6.616, 1.757, 11.833], [6.27, 8.581, 8.288], [0.687, 0.964, 6.676], [2.53, 9.372, 11.55], [1.089, 2.471, 10.095], [10.127, 7.461, 5.536], [1.392, 8.21, 11.31], [0.096, 8.623, 7.952], [5.405, 4.219, 6.315], [4.861, 5.138, 10.069], [1.073, 3.748, 7.505], [0.381, 2.865, 8.659], [3.674, 9.359, 5.47], [8.864, 3.948, 10.321], [3.021, 3.514, 5.642], [7.761, 8.798, 10.48], [0.8, 4.905, 5.181], [5.136, 4.671, 13.73], [6.632, 4.866, 12.975], [5.124, 2.41, 11.914], [0.868, 6.426, 5.749], [5.016, 3.578, 10.695], [1.425, 3.586, 5.93], [3.498, 0.993, 8.272], [4.831, 1.484, 5.575], [4.603, 10.494, 7.641], [6.738, 0.46, 9.488], [6.742, 6.724, 6.558], [9.913, 8.779, 6.49], [4.023, 2.496, 7.874], [3.189, 0.602, 9.755], [1.76, 4.247, 11.981], [8.892, 0.567, 11.022], [8.132, 5.294, 10.727], [6.857, 8.356, 6.802], [3.332, 5.57, 10.399], [1.818, 6.923, 12.222], [9.843, 4.064, 9.08], [5.769, 6.201, 10.915], [1.055, 6.288, 7.368], [2.699, 5.567, 11.918], [7.072, 5.888, 11.789], [1.317, 7.613, 8.258], [8.877, 9.492, 11.484], [0.813, 2.128, 5.527], [10.381, 8.836, 11.544], [2.126, 0.716, 7.419], [0.738, 2.021, 12.955], [4.161, 1.074, 11.942], [6.137, 9.443, 5.806], [7.872, 2.77, 9.876], [1.418, 7.545, 9.841], [3.772, 10.288, 11.015], [9.746, 3.54, 11.643], [3.91, 5.47, 12.986], [5.452, 5.758, 6.928], [7.54, 1.364, 10.562], [3.242, 7.932, 6.137], [4.287, 6.706, 6.322], [5.053, 9.348, 10.6], [4.372, 2.923, 6.33], [5.309, 5.519, 8.535], [0.832, 2.954, 11.659], [7.84, 7.09, 12.533], [9.565, 9.868, 19.153], [7.934, 5.884, 19.28], [2.583, 3.414, 22.814], [4.333, 4.828, 23.3], [2.435, 3.328, 20.671], [9.56, 3.219, 20.745], [4.332, 10.076, 23.313], [6.087, 5.94, 23.019], [6.094, 8.439, 20.775], [9.582, 3.411, 22.818], [0.832, 4.826, 23.3], [2.703, 8.15, 20.544], [1.674, 3.922, 18.854], [2.582, 0.688, 23.017], [9.65, 8.47, 20.679], [4.332, 8.702, 24.785], [0.974, 0.596, 19.539], [7.829, 3.453, 24.772], [4.382, 0.283, 19.308], [9.529, 4.503, 19.151], [9.584, 2.16, 24.402], [2.582, 8.662, 22.83], [4.329, 3.456, 24.77], [0.834, 10.074, 23.313], [8.604, 3.459, 16.816], [7.95, 7.394, 15.213], [2.507, 6.738, 19.022], [0.788, 5.866, 19.367], [4.543, 7.292, 20.567], [7.835, 4.826, 23.303], [0.832, 6.26, 24.83], [2.975, 1.62, 19.801], [4.333, 1.017, 24.83], [6.08, 3.416, 22.816], [6.08, 8.664, 22.83], [9.592, 1.917, 19.085], [7.862, 4.631, 21.17], [0.833, 1.016, 24.831], [0.836, 3.455, 24.77], [7.899, 9.851, 21.193], [2.583, 7.407, 24.409], [4.281, 4.139, 21.074], [7.838, 6.26, 24.833], [9.582, 0.683, 23.022], [6.085, 0.689, 23.019], [7.792, 7.314, 20.711], [7.517, 2.126, 14.734], [2.701, 5.994, 15.763], [0.744, 9.82, 21.164], [9.584, 5.938, 23.015], [9.581, 8.66, 22.828], [4.333, 6.262, 24.829], [6.164, 3.425, 20.664], [7.831, 10.074, 23.315], [6.083, 2.164, 24.4], [9.676, 7.159, 18.958], [0.143, 3.128, 17.64], [7.868, 2.114, 20.962], [4.483, 8.049, 16.65], [2.584, 2.165, 24.399], [6.236, 9.669, 19.186], [2.582, 5.941, 23.014], [0.818, 4.655, 21.152], [5.826, 1.704, 19.629], [7.785, 0.645, 19.592], [7.833, 1.015, 24.835], [9.584, 7.407, 24.409], [0.833, 8.702, 24.785], [6.085, 7.409, 24.411], [4.399, 9.841, 21.138], [7.828, 8.7, 24.786], [3.46, 9.931, 14.798], [6.994, 6.867, 17.871], [0.838, 7.291, 20.895], [0.109, 5.601, 14.372], [0.996, 6.252, 15.78], [5.554, 7.815, 13.677], [9.796, 10.331, 15.649], [7.622, 0.758, 17.463], [8.874, 8.86, 16.986], [1.136, 1.324, 17.627], [6.468, 9.67, 15.259], [6.315, 4.61, 19.077], [2.556, 9.646, 19.181], [5.324, 5.055, 15.246], [7.303, 2.258, 16.472], [0.365, 5.338, 17.209], [0.588, 7.937, 16.09], [4.514, 0.292, 17.218], [0.784, 2.064, 20.957], [8.213, 9.547, 12.985], [4.747, 9.591, 15.919], [7.188, 8.243, 13.901], [1.153, 0.68, 15.209], [4.963, 5.757, 17.351], [5.776, 2.915, 16.857], [9.44, 3.552, 14.148], [0.428, 2.917, 15.659]]}, "structure_after_r2SCAN": {"cell_angstrom": [10.5, 10.5, 30.0], "elements": "O Si O O O O Si O O O Si O O O Si O O Si O Si O Si O O O Si O Si Si O Si Si O O O O Si O O O O O Si O O O O O Si Si Si Si O O O O O O O O Si O O Si Si Si O O Si O Si O O Hf O Hf Hf Hf Hf O Hf O Hf Hf O O Hf O Hf O Hf O Hf O O Hf O O O Hf O Hf O O O O O O O O O O Hf O O O O O O O O O O O Hf Hf Hf O Hf O O Hf O O O O Hf O Hf O Hf O O O O O O Mo O O O Pr O O O O O Mo O O O O O Mo Mo Pr Pr O Pr O", "tags": "01010000100110100100010101110100001000111101111011010101101111101001001111221122122112121211222211111221222112212122211112221221111212111222212111111111111111111111111111", "positions_angstrom": [[2.121, 7.28, 5.165], [6.461, 9.38, 9.679], [10.264, 1.556, 7.9], [4.858, 3.057, 13.399], [2.691, 8.242, 7.655], [8.355, 8.876, 6.72], [4.831, 10.38, 6.049], [0.05, 10.174, 5.939], [6.57, 1.669, 11.805], [6.27, 8.581, 8.288], [0.687, 0.964, 6.676], [2.563, 9.34, 11.52], [1.248, 2.472, 9.993], [10.127, 7.461, 5.536], [1.427, 8.184, 11.29], [0.096, 8.623, 7.952], [5.405, 4.219, 6.315], [4.893, 5.084, 10.079], [1.073, 3.748, 7.505], [0.381, 2.865, 8.659], [3.674, 9.359, 5.47], [8.923, 3.88, 10.434], [3.021, 3.514, 5.642], [7.806, 8.804, 10.449], [0.8, 4.905, 5.181], [5.078, 4.619, 13.912], [6.576, 4.911, 13.195], [5.115, 2.382, 11.957], [0.868, 6.426, 5.749], [5.003, 3.529, 10.718], [1.425, 3.586, 5.93], [3.498, 0.993, 8.272], [4.831, 1.484, 5.575], [4.603, 10.494, 7.641], [6.77, 0.465, 9.438], [6.742, 6.724, 6.558], [9.913, 8.779, 6.49], [4.023, 2.496, 7.874], [3.231, 0.585, 9.755], [1.769, 4.239, 11.991], [8.922, 0.58, 10.944], [8.276, 5.178, 11.092], [6.857, 8.356, 6.802], [3.382, 5.563, 10.426], [1.867, 6.91, 12.21], [9.849, 4.043, 9.146], [5.873, 6.077, 10.912], [1.055, 6.288, 7.368], [2.748, 5.545, 11.944], [7.056, 5.812, 11.951], [1.317, 7.613, 8.258], [8.931, 9.517, 11.429], [0.813, 2.128, 5.527], [10.423, 8.837, 11.511], [2.126, 0.716, 7.419], [1.055, 1.841, 12.802], [4.132, 1.057, 11.974], [6.137, 9.443, 5.806], [7.844, 2.804, 9.933], [1.425, 7.506, 9.831], [3.802, 10.277, 11.024], [9.894, 3.31, 11.614], [3.943, 5.421, 13.014], [5.452, 5.758, 6.928], [7.534, 1.359, 10.552], [3.242, 7.932, 6.137], [4.287, 6.706, 6.322], [5.103, 9.364, 10.612], [4.372, 2.923, 6.33], [5.309, 5.519, 8.535], [1.01, 2.845, 11.573], [7.683, 7.144, 12.591], [9.885, 9.776, 18.914], [8.192, 5.805, 19.173], [2.857, 3.269, 22.488], [4.607, 4.683, 22.974], [2.694, 3.22, 20.371], [9.841, 3.112, 20.411], [4.607, 9.93, 22.988], [6.361, 5.795, 22.694], [6.422, 8.228, 20.315], [9.856, 3.265, 22.492], [1.107, 4.681, 22.974], [2.985, 8.109, 20.278], [1.965, 3.848, 18.539], [2.856, 0.543, 22.692], [9.926, 8.361, 20.405], [4.606, 8.556, 24.459], [1.217, 0.495, 19.26], [8.103, 3.308, 24.447], [4.625, 0.191, 19.041], [9.809, 4.409, 18.792], [9.858, 2.014, 24.076], [2.856, 8.517, 22.504], [4.603, 3.311, 24.445], [1.108, 9.929, 22.988], [9.042, 3.024, 16.332], [7.797, 7.631, 15.288], [2.794, 6.633, 18.626], [1.044, 5.775, 19.027], [4.763, 7.15, 20.172], [8.109, 4.681, 22.978], [1.106, 6.115, 24.505], [3.21, 1.514, 19.53], [4.607, 0.872, 24.504], [6.354, 3.271, 22.49], [6.354, 8.518, 22.504], [9.903, 1.81, 18.81], [8.137, 4.533, 20.843], [1.108, 0.871, 24.506], [1.11, 3.31, 24.445], [8.16, 9.72, 20.851], [2.857, 7.262, 24.083], [4.536, 4.06, 20.733], [8.112, 6.115, 24.508], [9.857, 0.538, 22.696], [6.359, 0.543, 22.694], [8.171, 7.162, 20.675], [8.354, 1.931, 13.974], [2.743, 6.474, 15.161], [1.076, 9.686, 20.868], [9.858, 5.793, 22.69], [9.855, 8.514, 22.503], [4.607, 6.116, 24.503], [6.41, 3.338, 20.318], [8.105, 9.928, 22.99], [6.357, 2.019, 24.075], [9.859, 7.052, 18.674], [0.473, 3.027, 17.322], [8.12, 2.058, 20.647], [4.87, 8.178, 16.452], [2.858, 2.019, 24.074], [6.443, 9.67, 18.924], [2.856, 5.795, 22.689], [1.076, 4.554, 20.817], [6.038, 1.646, 19.335], [8.005, 0.58, 19.312], [8.107, 0.87, 24.509], [9.858, 7.261, 24.083], [1.107, 8.556, 24.459], [6.359, 7.264, 24.085], [4.618, 9.637, 20.818], [8.102, 8.555, 24.461], [3.466, 9.95, 14.644], [6.909, 7.155, 18.409], [1.138, 7.182, 20.527], [0.079, 5.937, 14.2], [1.087, 6.566, 15.521], [5.453, 8.228, 13.71], [9.658, 10.731, 15.478], [7.946, 0.491, 17.288], [9.072, 8.959, 16.831], [1.378, 1.198, 17.319], [6.614, 10.104, 14.987], [6.596, 4.528, 18.732], [2.816, 9.53, 18.86], [5.113, 4.978, 15.449], [7.971, 1.627, 15.703], [0.695, 5.413, 16.878], [0.702, 8.278, 15.893], [4.594, 0.354, 16.956], [1.048, 1.961, 20.685], [8.299, 9.577, 12.933], [4.89, 9.714, 15.641], [7.16, 8.409, 13.858], [1.308, 0.642, 14.949], [4.956, 6.028, 17.613], [6.413, 2.262, 15.856], [9.908, 3.676, 14.037], [1.031, 2.961, 15.397]]}, "notes_on_the_results": {"known_limit": "Where our DFT code holds a lanthanide's 4f shell in the core, it uses pslibrary's PAW files with an added f projector. That projector was set by agreement with VASP, so a repeat in VASP isn't wholly independent. "}, "run_times": ["melt and quench of 2 cells with the learned potential PET-MAD, 64 runs (170 atoms): 4,188 to 8,327 s each on 4 vCPUs (AMD EPYC).", "r²SCAN relaxation in our DFT code, 128 runs (170 atoms): 178 to 1,289 s each on 16 vCPUs (AMD EPYC, Intel Xeon).", "HSE06 single point in our DFT code, 4 runs (170 atoms): 519 to 1,327 s each on 16 vCPUs (AMD EPYC, Intel Xeon)."]}